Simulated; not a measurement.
{"title": "HF breaking the Si–N back bond of (*N)₃Si(NH₂), with a neighbouring group of the surface as the proton's relay, on amorphous Si₃N₄ with 4.3 NH₂ and 4.3 NH per nm², at site 1", "sort": "cleavage of a back bond", "process": "chemical etching, by neutral molecules or atoms in a vacuum, with no ions, light or solvent", "equation": "(*N)₃Si(NH₂) + HF(g) → (*N)₂SiF(NH₂) + *NH", "notation": "A star marks an atom that is bound to the rest of the solid, a dot a dangling bond, and (g) one molecule or atom in the gas.", "surface": "amorphous Si₃N₄ with 4.3 NH₂ and 4.3 NH per nm². The values are those of this slab's site 1 alone, and a glass's other sites can differ widely, even with the same formula.", "molecules": ["HF, hydrogen fluoride"], "series": [{"series": "A molecule breaks one of a surface atom's bonds (the etchant: HF; the surface: amorphous Si₃N₄ with 4.3 NH₂ and 4.3 NH per nm²; the site: 1; the bond: to *N (a back bond); the atom's end groups: (NH₂); the atom's bonds to the solid: 3)", "what_changes": "the proton's relay", "here": "a group of the surface"}, {"series": "A molecule breaks one of a surface atom's bonds (the etchant: HF; the proton's relay: a group of the surface; the surface: amorphous Si₃N₄ with 4.3 NH₂ and 4.3 NH per nm²; the site: 1; the bond: to *N (a back bond); the atom's bonds to the solid: 3)", "what_changes": "the atom's end groups", "here": "(NH₂)"}, {"series": "A molecule breaks one of a surface atom's bonds (the etchant: HF; the proton's relay: a group of the surface; the atom's end groups: (NH₂); the atom's bonds to the solid: 3; the kind of bond: one to the solid)", "what_changes": "the surface and its site, and where an atom has unlike bonds the one that breaks", "here": "amorphous Si₃N₄ with 4.3 NH₂ and 4.3 NH per nm²; site 1; (*N)₃Si(NH₂); bond to *N (a back bond)"}], "method": {"slab": "The slab was cut from a glass that learned NEP potentials quenched from the melt, and that r²SCAN+rVV10 relaxed to zero stress. Its lower part is held, and the cut bonds there are capped with H. The learned PET-MAD-S 1.6 annealed both the glass and the slab's top, and r²SCAN+rVV10 then chose among several forms. For this record DFT relaxed all but the 39 held atoms of the slab's 105 (Si₃₁N₄₆H₂₈), in a periodic cell of 10.73 by 10.87 Å at 87° (1.16 nm²) that is 25 Å high. The cell's sides and the held atoms' places were set beforehand, with our DFT code, another plane-wave PAW code.", "dft": "Plane-wave PAW DFT in VASP 6.6.1, with a cutoff of 500 eV, the Γ point alone, Gaussian smearing of 0.01 eV and a dipole correction. Each gas is one molecule in a box, at the same cutoff. The PAW datasets are VASP's F_GW_new, H_GW, N_GW_new and Si, whose projectors are applied in real space on slabs. Structures were converged on r²SCAN+rVV10's own forces, to 0.03 eV/Å unless a doubt says otherwise, by our optimiser, in which a learned potential only chooses the next point. Each energy is then a single point from a fresh start, with its total moment held at a whole number. Where a closed shell on a slab had orbitals that polarise easily, or a narrow gap, a start with opposed moments was tried too, and a triplet if that won, if the gap was narrow or, in r²SCAN+rVV10, if one atom had filled and empty levels close together. A molecule with a small gap was tried at other total moments. Other methods began from r²SCAN+rVV10's moments, and on a slab kept an open shell's total. The lowest state is given, and that search can miss a lower one. The values in HSE06-D3(BJ), rev-vdW-DF2 and RPBE are such single points on r²SCAN+rVV10's structures, and not those methods' own minima or saddles. RPBE has no dispersion term, so can put a state that dispersion binds, as it does a large adsorbed molecule, far too high. Short launches in RPBE start each run, seed its spins, and print the charges of r²SCAN+rVV10's orbitals, which they then hold still. Their energies and forces, of which VASP can warn, aren't used. HSE06's exact exchange is on VASP's coarser grid (PRECFOCK = Fast), which by an estimate puts about 1% of such cases off by 0.02 to 0.05 eV, or over 10% of a small value.", "search": "Paths were searched with the potential PET-MAD (PET-MAD-S 1.6, learned from r²SCAN without spin), with D3(BJ) added. From 7 choices of reacting atoms it relaxed 174 poses with the bonds half made, tried to climb from 26 of them to saddles, and drove the bonds from 16 other starts, and found 19 paths, repeats included. 5 of the lowest paths were then tried in DFT. The record gives one that runs downhill from the gas if there is one, and otherwise the lowest, preferring those without side reactions. Each saddle has a negative curvature in DFT, and was followed down on both sides. A lower path, or another reaction altogether, may exist. Any barrier between the gas and the path's start wasn't searched for in DFT. Beside those counts, a second search from 36 new starts, with another learned potential, offered DFT one further path. The path that is given came from it. The lowest product was also sought by a second search, from new starts. Paths were only sought at the bonds that have a relay nearby, but products at any of the site's like bonds. Adsorbed forms were then sought again, by 114 relaxations on PET-MAD, this time also keeping those in which a proton passes to a base. Some began on the nearby NH₂ groups, which was only tried for hydrogen halides. DFT relaxed 3 of the new forms.", "zero_point_terms": "They are harmonic, from the vibrations of 14 atoms at and around the reacting bonds, with all the others held. DFT's are from central differences of 0.03 Å, which soften the turning of an X–H, so that a free H₂'s or HF's reads up to about 200i cm⁻¹. "}, "known_errors": ["Where 17 saddles from the same search were set against experiments, mostly for small molecules on silicon and metals, r²SCAN+rVV10's energy from the gas was off by 0.38 eV on average (70% of their mean size), and too low in 16. Against seven measured activation energies of eliminations from silanes, halodisilanes and germanes in the gas, r²SCAN+rVV10 with zero-point terms was off by 0.18 eV on average (8%), and missed our mark on the changes between like reactions (0.28 eV off, or about 100% of their mean size). On those molecules ωB97M-V (7%) and CCSD(T) (5%) met our marks. The highest step of one atom's removal didn't predict the measured activation energies of eight whole etches of Si and SiO₂, and missed our mark. Three of those, all by halogens or their atoms, had a stage for which no path to a stable product was found, and the other five were off by 0.8 eV on average (about 80%). These checks, and any counts of repeated searches, are from calculations in our DFT code, another code. The quickest 26 of 28 steps that were searched afresh in both codes had the same sort of outcome, though in one a search found only a part of the path. Their r²SCAN+rVV10 barriers and other energies differed by a mean 0.018 eV (under 2%), and by at most 0.05 eV but for two reaction energies (0.13 and 0.28 eV), whose searches probably found different products. The other 2 weren't compared.", "In a random 44 steps with a whole barrier, a harder search from another seed moved that by a mean 0.04 eV (3%), and lowered no highest saddle by over 0.05 eV, but in two it found only a barrier 0.3 or 0.5 eV (5 or 48%) higher. Of eight with a partial or stray path, it lowered one by 1.05 eV (75% of those barriers' mean). Of 11 with no barrier, it gave a saddle in one. ", "Energies are electronic ones, extrapolated to no smearing, with no zero-point, thermal or entropy terms and no spin–orbit coupling. They hold for this slab and coverage, and the slab's size wasn't varied for this case.", "A lower adsorbed form may still lie nearby. "], "doubts": ["This is one patch of 1.2 nm² of one glass, whose sites differ from each other and from other patches'. Its top has tetrahedra that share an edge, which may be unusually reactive.", "Some of these results are doubtful; see the notes after them."], "reacting_bonds": {"mechanism_searched": "The reacting Si atom gains F, and the N atom from which it parts gains H. The proton goes by way of a neighbouring group of the surface, which takes it and gives up one of its own.", "site_and_mechanism": "by a relay", "bonds_to_form": ["Si71–F106", "N91–H107", "N58–H93"], "bonds_to_break": ["F106–H107", "N91–H93", "Si71–N58"]}, "outcome": "Three saddles were found on the path.", "values": [{"quantity": "barrier", "definition": "The energy of saddle 1 less that of the adsorbed complex. It's the path's largest rise from a minimum to a later saddle. The path itself starts 0.55 eV above the latter, and no barrier between those two was calculated.", "eV": {"r²SCAN+rVV10": 1.43, "HSE06-D3(BJ)": 1.53, "rev-vdW-DF2": 1.37, "RPBE": 1.55}, "agreement": "The slab's 3 methods with dispersion span 0.16 eV, or 11% of r²SCAN+rVV10's value.", "zero_point_term_to_add_eV": {"r²SCAN+rVV10": 0.04}}, {"quantity": "saddle's energy from the gas", "definition": "The energy of saddle 1 less that of the reactants apart. It's negative where the saddle lies below the gas's level.", "eV": {"r²SCAN+rVV10": 0.42, "HSE06-D3(BJ)": 0.59, "rev-vdW-DF2": 0.4, "RPBE": 0.91}, "agreement": "The slab's 3 methods with dispersion agree on the sign, and span 0.19 eV, or 45% of r²SCAN+rVV10's value. RPBE, without dispersion, has the same sign as r²SCAN+rVV10.", "zero_point_term_to_add_eV": {"r²SCAN+rVV10": 0.1}}, {"quantity": "reverse barrier", "definition": "The energy of saddle 1 less that of the path's end. It's the largest such rise on the way back from the path's end.", "eV": {"r²SCAN+rVV10": 2.56, "HSE06-D3(BJ)": 2.57, "rev-vdW-DF2": 2.3, "RPBE": 2.57}, "agreement": "The slab's 3 methods with dispersion span 0.27 eV, or 11% of r²SCAN+rVV10's value.", "zero_point_term_to_add_eV": {"r²SCAN+rVV10": -0.03}}, {"quantity": "adsorption energy", "definition": "The energy of the adsorbed complex less that of the reactants apart. It's negative where the gas binds, before it reacts. Only places near the reacting sites were searched.", "eV": {"r²SCAN+rVV10": -1.01, "HSE06-D3(BJ)": -0.94, "rev-vdW-DF2": -0.97, "RPBE": -0.64}, "agreement": "The slab's 3 methods with dispersion agree on the sign, and span 0.07 eV, or 7% of r²SCAN+rVV10's value. RPBE, without dispersion, has the same sign as r²SCAN+rVV10.", "zero_point_term_to_add_eV": {"r²SCAN+rVV10": 0.07}}, {"quantity": "reaction energy", "definition": "The energy of the path's end less that of the reactants apart. It's negative where the step releases energy. The product is the minimum in which this path ends, and may not be the lowest.", "eV": {"r²SCAN+rVV10": -2.14, "HSE06-D3(BJ)": -1.98, "rev-vdW-DF2": -1.9, "RPBE": -1.66}, "agreement": "The slab's 3 methods with dispersion agree on the sign, and span 0.24 eV, or 11% of r²SCAN+rVV10's value. RPBE, without dispersion, has the same sign as r²SCAN+rVV10.", "zero_point_term_to_add_eV": {"r²SCAN+rVV10": 0.13}}, {"quantity": "reaction energy to the lowest product found", "definition": "The same equation's energy, to the lowest product of a separate search over sites and conformers, which a learned potential proposed and DFT relaxed. No path to that product was calculated. This case's series take this value. Its route or site: by a relay. In it N58 is bonded to H93, Si61 and Si41; Si71 is bonded to F106, N103, N70 and N66; N91 is bonded to H92, H107 and Si61; H93 is bonded to N58; F106 is bonded to Si71; H107 is bonded to N91.", "eV": {"r²SCAN+rVV10": -2.21, "HSE06-D3(BJ)": -2.07, "rev-vdW-DF2": -1.98, "RPBE": -1.67}, "agreement": "The slab's 3 methods with dispersion agree on the sign, and span 0.23 eV, or 10% of r²SCAN+rVV10's value. RPBE, without dispersion, has the same sign as r²SCAN+rVV10."}], "rate_constants": {"about": "log₁₀ of rates in s⁻¹ over one saddle at one site, by harmonic transition-state theory. Each takes its method's energies, and r²SCAN+rVV10's quantum vibrations of the atoms that the zero-point terms cover, with those under 50 cm⁻¹ raised to that. The spread is that of the methods with dispersion. It isn't the whole error, since tunnelling, other paths, anharmonic motion and the other atoms' entropy are left out. None is given where a barrier is too low for the theory, or from a molecule that the method binds by under 3kT. They haven't been checked against measurements, and aren't rates of growth or etching.", "tables": [{"of": "From the gas over saddle 1. It's for a free site and an ideal gas at 1 Torr, and holds while adsorbed molecules mostly desorb again. None is given where they would mostly fill the site.", "rates": [{"celsius": 250, "log10_per_second": {"r²SCAN+rVV10": -2.9, "HSE06-D3(BJ)": -4.6, "rev-vdW-DF2": -2.8, "RPBE": -7.7}, "spread_in_decades": 1.8}, {"celsius": 600, "log10_per_second": {"r²SCAN+rVV10": -1.2, "HSE06-D3(BJ)": -2.2, "rev-vdW-DF2": -1.1, "RPBE": -4.0}, "spread_in_decades": 1.1}]}, {"of": "From the adsorbed complex over saddle 1. The molecule can desorb instead, so this doesn't rank gases by how readily they react.", "rates": [{"celsius": 25, "log10_per_second": {"r²SCAN+rVV10": -12.8, "HSE06-D3(BJ)": -14.5, "rev-vdW-DF2": -11.9, "RPBE": -14.9}, "spread_in_decades": 2.6}, {"celsius": 250, "log10_per_second": {"r²SCAN+rVV10": -2.3, "HSE06-D3(BJ)": -3.3, "rev-vdW-DF2": -1.8, "RPBE": -3.5}, "spread_in_decades": 1.5}, {"celsius": 600, "log10_per_second": {"r²SCAN+rVV10": 3.2, "HSE06-D3(BJ)": 2.6, "rev-vdW-DF2": 3.5, "RPBE": 2.5}, "spread_in_decades": 0.9}]}, {"of": "Backwards from the path's end over saddle 1.", "rates": [{"celsius": 25, "log10_per_second": {"r²SCAN+rVV10": -30.6, "HSE06-D3(BJ)": -30.8, "rev-vdW-DF2": -26.3, "RPBE": -30.8}, "spread_in_decades": 4.5}, {"celsius": 250, "log10_per_second": {"r²SCAN+rVV10": -12.3, "HSE06-D3(BJ)": -12.5, "rev-vdW-DF2": -9.9, "RPBE": -12.5}, "spread_in_decades": 2.6}, {"celsius": 600, "log10_per_second": {"r²SCAN+rVV10": -2.7, "HSE06-D3(BJ)": -2.8, "rev-vdW-DF2": -1.2, "RPBE": -2.8}, "spread_in_decades": 1.6}]}]}, "notes": ["Where two minima follow each other on the path, the saddle between them wasn't located. They can differ in conformation or in bonding."], "states": {"about": "All of these are r²SCAN+rVV10's, unless a key names another method. An atom's number is its place in the cell, and a bonded neighbour is any atom within about 1.3 times the sum of the covalent radii, which at a saddle can be a mere contact. Energies count from the surface before the step, with any arriving gas far away. An imaginary wavenumber is from DFT's curvature along a direction that the optimiser's model gave, so its size is roughly a lower limit. Stiff vibrations are the harmonic ones above 1300 cm⁻¹, of the atoms around the reacting bonds alone. A slab's gap and edges are those of the whole thin slab at its k-points, surface states and underside included, so they aren't the material's own. Where a molecule has no bound empty level, its LUMO is a state of its box. The dipole is the whole cell's, and is positive where its positive end is on top. Bader's charges are from VASP's smooth valence density, in basins that critic2 found, and in tests lay up to 0.23 e from those of our DFT code (about 6% of Si's, and 10% of H's). ", "in_order": [{"state": "the surface before the step", "is": "a minimum", "lengths_Å": {"N58–H93": 3.05, "N91–H93": 1.02, "Si71–N58": 1.79}, "stiff_vibrations_per_cm": [1569, 1589, 3445, 3479, 3519, 3559], "bonded_neighbours_Å": {"N58": "Si41 1.75, Si61 1.76, Si71 1.79", "Si71": "N66 1.73, N103 1.73, N70 1.79, N58 1.79", "N91": "H92 1.02, H93 1.02, Si61 1.74", "H93": "N91 1.02"}, "bader_charges_e": {"N58": -2.3, "Si71": 3.06, "N91": -1.63, "H93": 0.46}, "gap_eV": {"r²SCAN+rVV10": 3.74, "HSE06-D3(BJ)": 4.34}, "band_edges_from_the_vacuum_eV": {"r²SCAN+rVV10": {"highest_filled": -4.52, "lowest_empty": -0.78}, "HSE06-D3(BJ)": {"highest_filled": -5.17, "lowest_empty": -0.83}}, "dipole_e_Å": 0.48}, {"state": "the arriving gas", "is": "a molecule of HF", "lengths_Å": {"F106–H107": 0.92}, "stiff_vibrations_per_cm": [4055], "bonded_neighbours_Å": {"F106": "H107 0.92", "H107": "F106 0.92"}, "bader_charges_e": {"F106": -0.77, "H107": 0.77}, "homo_lumo_gap_eV": {"r²SCAN+rVV10": 9.72, "HSE06-D3(BJ)": 10.73}}, {"state": "the adsorbed complex", "is": "a minimum off the path, the lowest that was found with the gas whole, which may lie at another site", "energy_eV": -1.01, "lengths_Å": {"F106–H107": 1.01, "H107–N97": 1.52, "H107–Si63": 2.65}, "stiff_vibrations_per_cm": [1570, 1603, 2334, 3449, 3475, 3523, 3556], "bonded_neighbours_Å": {"Si63": "N66 1.74, N53 1.74, N45 1.75, N97 1.77", "N97": "H98 1.02, H99 1.02, Si63 1.77", "F106": "H107 1.01", "H107": "F106 1.01"}, "bader_charges_e": {"Si63": 3.08, "N97": -1.58, "F106": -0.83, "H107": 0.72, "sum over the atoms from the gas": -0.12}, "gap_eV": {"r²SCAN+rVV10": 3.85, "HSE06-D3(BJ)": 4.54}, "dipole_e_Å": 0.29}, {"state": "the path's start", "is": "a minimum", "energy_eV": -0.47, "lengths_Å": {"Si71–F106": 3.84, "N91–H107": 1.48, "N58–H93": 3.03, "F106–H107": 1.02, "N91–H93": 1.02, "Si71–N58": 1.8}}, {"state": "saddle 1", "is": "a saddle", "energy_eV": 0.42, "lengths_Å": {"Si71–F106": 2.25, "N91–H107": 1.14, "N58–H93": 3.15, "F106–H107": 1.36, "N91–H93": 1.02, "Si71–N58": 1.84}, "angles_deg": {"H107–F106–Si71": 89, "N58–Si71–F106": 76, "F106–H107–N91": 168, "H93–N91–H107": 103, "N91–H93–N58": 52, "Si71–N58–H93": 74}, "imaginary_wavenumber_per_cm": 250, "bonded_neighbours_Å": {"N58": "Si61 1.71, Si41 1.72, Si71 1.84", "Si71": "N103 1.74, N70 1.80, N66 1.80, N58 1.84, F106 2.25", "N91": "H93 1.02, H92 1.03, H107 1.14, Si61 1.84", "H93": "N91 1.02", "F106": "Si71 2.25", "H107": "N91 1.14"}, "bader_charges_e": {"N58": -2.28, "Si71": 3.06, "N91": -1.63, "H93": 0.47, "F106": -0.81, "H107": 0.6, "sum over the atoms from the gas": -0.21}, "gap_eV": {"r²SCAN+rVV10": 3.6, "HSE06-D3(BJ)": 4.32}, "dipole_e_Å": 0.33}, {"state": "intermediate 1", "is": "a minimum", "energy_eV": -0.01, "lengths_Å": {"Si71–F106": 1.71, "N91–H107": 1.03, "N58–H93": 2.97, "F106–H107": 2.07, "N91–H93": 1.03, "Si71–N58": 1.92}}, {"state": "saddle 2", "is": "a saddle", "energy_eV": 0.15, "lengths_Å": {"Si71–F106": 1.66, "N91–H107": 1.03, "N58–H93": 3.26, "F106–H107": 1.88, "N91–H93": 1.02, "Si71–N58": 2.34}, "angles_deg": {"H107–F106–Si71": 106, "N58–Si71–F106": 75, "F106–H107–N91": 152, "H93–N91–H107": 107, "N91–H93–N58": 47, "Si71–N58–H93": 75}, "bonded_neighbours_Å": {"N58": "Si61 1.65, Si41 1.68, Si71 2.34", "Si71": "F106 1.66, N103 1.75, N70 1.78, N66 1.81, N58 2.34", "N91": "H93 1.02, H107 1.03, H92 1.05, Si61 1.89", "H93": "N91 1.02", "F106": "Si71 1.66", "H107": "N91 1.03"}, "bader_charges_e": {"N58": -2.2, "Si71": 3.08, "N91": -1.55, "H93": 0.45, "F106": -0.87, "H107": 0.55, "sum over the atoms from the gas": -0.32}, "gap_eV": {"r²SCAN+rVV10": 3.26, "HSE06-D3(BJ)": 3.89}, "dipole_e_Å": 0.54}, {"state": "intermediate 2", "is": "a minimum", "energy_eV": -0.68, "lengths_Å": {"Si71–F106": 1.61, "N91–H107": 1.02, "N58–H93": 3.35, "F106–H107": 1.98, "N91–H93": 1.02, "Si71–N58": 3.35}}, {"state": "intermediate 3", "is": "a minimum", "energy_eV": -0.68, "lengths_Å": {"Si71–F106": 1.61, "N91–H107": 1.04, "N58–H93": 2.4, "F106–H107": 3.65, "N91–H93": 1.02, "Si71–N58": 3.35}}, {"state": "saddle 3", "is": "a saddle", "energy_eV": -0.11, "lengths_Å": {"Si71–F106": 1.6, "N91–H107": 1.02, "N58–H93": 1.42, "F106–H107": 3.49, "N91–H93": 1.27, "Si71–N58": 3.38}, "angles_deg": {"H107–F106–Si71": 143, "N58–Si71–F106": 60, "F106–H107–N91": 39, "H93–N91–H107": 118, "N91–H93–N58": 128, "Si71–N58–H93": 74}, "imaginary_wavenumber_per_cm": 1482, "stiff_vibrations_per_cm": [1399, 1540, 1568, 1867, 3370, 3485, 3500, 3568], "bonded_neighbours_Å": {"N58": "Si61 1.66, Si41 1.66", "Si71": "F106 1.60, N70 1.73, N103 1.74, N66 1.74", "N91": "H92 1.02, H107 1.02, H93 1.27, Si61 1.83", "H93": "N91 1.27, Si61 1.85", "F106": "Si71 1.60", "H107": "N91 1.02"}, "bader_charges_e": {"N58": -2.14, "Si71": 3.14, "N91": -1.59, "H93": 0.51, "F106": -0.87, "H107": 0.49, "sum over the atoms from the gas": -0.37}, "gap_eV": {"r²SCAN+rVV10": 3.49, "HSE06-D3(BJ)": 4.1}, "dipole_e_Å": 0.54, "other_bonds_since_the_reactants": "Si61–H93 formed"}, {"state": "the path's end", "is": "a minimum", "energy_eV": -2.14, "lengths_Å": {"Si71–F106": 1.6, "N91–H107": 1.01, "N58–H93": 1.01, "F106–H107": 3.04, "N91–H93": 2.73, "Si71–N58": 3.32}, "stiff_vibrations_per_cm": [1566, 1578, 3433, 3493, 3528, 3530, 3578], "bonded_neighbours_Å": {"N58": "H93 1.01, Si61 1.70, Si41 1.70", "Si71": "F106 1.60, N103 1.73, N70 1.73, N66 1.74", "N91": "H107 1.01, H92 1.02, Si61 1.74", "H93": "N58 1.01", "F106": "Si71 1.60", "H107": "N91 1.01"}, "bader_charges_e": {"N58": -2.01, "Si71": 3.14, "N91": -1.63, "H93": 0.47, "F106": -0.87, "H107": 0.42, "sum over the atoms from the gas": -0.45}, "gap_eV": {"r²SCAN+rVV10": 3.71, "HSE06-D3(BJ)": 4.3}, "dipole_e_Å": 0.48}]}, "structures": {"about": "Positions in Å of the reacting groups and the atoms that hold them, with the vacuum along +z. The minima and saddles are r²SCAN+rVV10's. The slab is periodic in its plane, so two bonded atoms may be printed a cell apart.", "the path's start": "Si41 10.52 0.26 10.90; N58 10.48 1.35 12.27; Si61 9.44 2.76 12.28; N66 12.94 2.70 12.57; N70 13.08 -0.02 13.31; Si71 12.00 1.40 13.24; N91 9.06 2.94 13.99; H92 8.19 3.38 14.27; H93 9.86 3.30 14.51; N103 11.55 1.85 14.84; F106 8.80 0.80 15.27; H107 8.88 1.65 14.71", "saddle 1": "Si41 10.54 0.26 10.89; N58 10.52 1.41 12.17; Si61 9.45 2.74 12.21; N66 12.91 2.68 12.53; N70 13.03 -0.02 13.36; Si71 11.93 1.40 13.35; N91 9.12 2.70 14.01; H92 8.13 2.80 14.30; H93 9.72 3.35 14.52; N103 11.87 2.28 14.85; F106 10.23 0.53 14.53; H107 9.53 1.68 14.32", "saddle 2": "Si41 10.53 0.30 10.91; N58 10.41 1.41 12.16; Si61 9.45 2.75 12.14; N66 12.89 2.66 12.57; N70 13.17 -0.08 13.40; Si71 12.21 1.39 13.66; N91 9.13 2.86 14.00; H92 8.11 2.90 14.25; H93 9.65 3.63 14.43; N103 12.64 2.27 15.11; F106 10.93 0.74 14.51; H107 9.53 1.98 14.35", "saddle 3": "Si41 10.49 0.30 10.92; N58 10.15 1.39 12.13; Si61 9.36 2.84 12.10; N66 13.06 2.69 12.67; N70 13.39 -0.12 13.44; Si71 13.01 1.49 13.94; N91 9.21 2.71 13.92; H92 9.89 3.23 14.46; H93 9.75 1.65 13.47; N103 14.19 1.94 15.13; F106 11.60 1.51 14.68; H107 8.31 2.63 14.38", "the path's end": "Si41 10.49 0.29 10.88; N58 10.18 1.41 12.13; Si61 9.33 2.88 12.25; N66 13.06 2.68 12.66; N70 13.37 -0.12 13.45; Si71 12.97 1.49 13.93; N91 9.04 3.25 13.92; H92 9.91 3.53 14.37; H93 10.20 0.95 13.03; N103 14.08 1.94 15.17; F106 11.51 1.47 14.59; H107 8.64 2.50 14.47"}, "notes_on_the_results": {"doubts": ["The path's start lies 0.55 eV above the adsorbed complex. No path up to it was converged, so a higher saddle may lie there."]}, "run_times": ["search for the lowest product with the learned potential PET-MAD and D3(BJ), 2 runs (107 atoms): 489 to 942 s each on 16 vCPUs (AMD EPYC).", "search for the step's paths with the learned potential PET-MAD and D3(BJ) (107 atoms): 10,167 s on 16 vCPUs (AMD EPYC).", "starts for a second search with the learned potential PET-MAD and D3(BJ) (107 atoms): 728 s on 8 vCPUs (AMD EPYC).", "searches for saddles and their ends with a learned potential, and not DFT (107 atoms): 147 s on one shared H100.", "single points on a second search's paths with the learned potential PET-MAD and D3(BJ) (107 atoms): 134 s on 4 vCPUs (AMD EPYC).", "r²SCAN+rVV10 relaxation in VASP, with the learned potential PET-MAD choosing the steps, 15 runs (105 to 107 atoms): 176 to 905 s each on 32 vCPUs (AMD EPYC, Intel Xeon).", "r²SCAN+rVV10 single point in VASP, after a rough start in RPBE, 23 runs (105 to 107 atoms): 142 to 267 s each on 32 vCPUs (AMD EPYC, Intel Xeon).", "r²SCAN+rVV10 relaxation of a molecule in VASP, with the learned potential PET-MAD choosing the steps (2 atoms): 112 s on 8 vCPUs (AMD EPYC).", "r²SCAN+rVV10 single point of a molecule in VASP, after a rough start in RPBE (2 atoms): 94 s on 8 vCPUs (AMD EPYC).", "r²SCAN+rVV10 search for saddles and their ends in VASP, with the learned potential PET-MAD choosing the steps (107 atoms): 4,594 s on 32 vCPUs (AMD EPYC).", "first guesses at the step's saddles with the learned potential PET-MAD and D3(BJ) (107 atoms): 628 s on 16 vCPUs (AMD EPYC).", "relaxations with a learned potential, and not DFT (107 atoms): 73 s on one shared H100.", "checks of the proposed structures with the learned potential PET-MAD and D3(BJ) (107 atoms): 32 s on 8 vCPUs (AMD EPYC).", "rev-vdW-DF2 single point in VASP, after a rough start in RPBE, 7 runs (105 to 107 atoms): 104 to 531 s each on 16 vCPUs (AMD EPYC).", "RPBE single point in VASP, after a rough start in RPBE, 7 runs (105 to 107 atoms): 91 to 368 s each on 16 vCPUs (AMD EPYC, Intel Xeon).", "HSE06-D3(BJ) single point in VASP, after a rough start in RPBE, 7 runs (105 to 107 atoms): 129 to 237 s each on 32 vCPUs (AMD EPYC, Intel Xeon).", "rev-vdW-DF2 single point of a molecule in VASP, after a rough start in RPBE (2 atoms): 34 s on 8 vCPUs (AMD EPYC).", "RPBE single point of a molecule in VASP, after a rough start in RPBE (2 atoms): 20 s on 8 vCPUs (AMD EPYC).", "HSE06-D3(BJ) single point of a molecule in VASP, after a rough start in RPBE (2 atoms): 30 s on 8 vCPUs (AMD EPYC).", "r²SCAN+rVV10 force constants by finite differences in VASP, 6 runs (105 to 107 atoms): 3,382 to 4,103 s each on 32 vCPUs (AMD EPYC, Intel Xeon).", "r²SCAN+rVV10 force constants by finite differences in VASP (2 atoms): 263 s on 8 vCPUs (AMD EPYC).", "search for adsorbed complexes with the learned potential PET-MAD and D3(BJ) (107 atoms): 577 s on 16 vCPUs (AMD EPYC)."]}